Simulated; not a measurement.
{"formula": "La2AgSn8", "space_group": "P4/mmm", "property": "orbital make-up of the electronic states", "method": {"name": "r²SCAN, with Löwdin's projections of the states", "program": "our DFT code", "known_error": "In our tests on 61 crystals, our DFT code and VASP agreed within 0.05 eV on a centre and 1 point on a share nine times in ten, but another choice of orbitals often changes a share by 10 to 60% of itself, and typically moves a centre by 0.1 eV, or by 0.3 for an early metal's d and 0.7 for a metal's p."}, "notes": ["Our DFT code projects the states on free atoms' orbitals, made orthogonal by Löwdin's method, and our own script averages over energy, so counts and shares are approximate.", "A shell's centre is the mean energy of the middle 80% of its filled states, over all its element's atoms, and its marks are the means around their 10% and 90% points. Its count includes its share of the bonds, so a formally empty shell has one too.", "Energies are from the Fermi level, and states are counted down to −12 eV, or −17 for La 5d, Sn 5s and Sn 5p. A shell may have gaps between its marks, so its centre is a mean and needn't be a level. Weight in a distant band can pull a mark far out, and the centre too.", "Densities of states are of both spins, and are converged to about 5%, except beside narrow peaks and in dips. Those at the Fermi level are averaged over about 0.1 eV, so beside a steep edge they take in its tail.", "The rest of the states lies in shells that aren't named, such as most elements' outer s, or in no orbital, as between the atoms. Most metals' empty p shells aren't projected on, so their neighbours' counts and shares take in part of that weight.", "The d shell of La is wide enough to take in part of the neighbours' states, so its weight in the filled states and at the Fermi level can be too high.", "The f shell of La is empty in the free atom, so its count is mixed in from other states, and its weight in the filled states and at the Fermi level depends much on the projection.", "These states are calculated without spin–orbit coupling, which would split Sn 5p.", "The remaining notes are on the crystal's structure and ground state.", "r²SCAN puts grey tin, the reference for Sn, about 0.1 eV per atom too far below white tin, the metal (against the real difference in Mehl et al., arXiv:2010.07168). So a metal's formation energy can be about 0.1 eV too high for each Sn atom, as our fit to measured intermetallics also finds, with a wide scatter. That changes its energy above the hull only where elemental Sn is a competing phase."], "structure": {"cell": {"a": 4.758, "c": 13.329}, "sites": [["La", "2g", 0, 0, 0.3248], ["Ag", "1a", 0, 0, 0], ["Sn", "2e", 0, 0.5, 0.5], ["Sn", "2h", 0.5, 0.5, 0.3093], ["Sn", "4i", 0, 0.5, 0.1297]], "relaxed_in": "r²SCAN", "starting_structure": "a calculated one from the Alexandria database"}, "values": {"filled_shells": {"La 5d": {"electrons_per_atom": 2.3, "centre_eV": -2.87, "lower_mark_eV": -7.5, "upper_mark_eV": -0.5}, "La 4f": {"electrons_per_atom": 0.2, "centre_eV": -1.3, "lower_mark_eV": -4.5, "upper_mark_eV": -0.2}, "Ag 4d": {"electrons_per_atom": 9.8, "centre_eV": -5.47, "lower_mark_eV": -6.5, "upper_mark_eV": -4.4}, "Sn 5s": {"electrons_per_atom": 1.6, "centre_eV": -6.99, "lower_mark_eV": -9.4, "upper_mark_eV": -2.2}, "Sn 5p": {"electrons_per_atom": 2.4, "centre_eV": -2.82, "lower_mark_eV": -7.2, "upper_mark_eV": -0.6}}, "states_at_the_fermi_level_per_eV_per_atom": 0.48, "mean_states_per_eV_per_atom_in_ranges_from_the_fermi_level": {"−1.5 to 0 eV": 0.48, "−0.3 to 0 eV": 0.42, "0 to 0.3 eV": 0.56, "0 to 1.5 eV": 0.61}, "shares_at_the_fermi_level_percent": {"Sn 5p": 59, "La 5d": 17, "Sn 5s": 11, "La 4f": 6, "Ag 4d": 2, "the rest": 4}, "states_at_the_fermi_level_per_eV_per_atom_of_its_element": {"La 5d": 0.46, "La 4f": 0.16, "Ag 4d": 0.086, "Sn 5s": 0.076, "Sn 5p": 0.39}}, "ground_state": {"method": "r²SCAN", "program": "our DFT code", "energy_above_hull_meV_per_atom": 98, "magnetic_order": "none"}, "notes_on_the_results": {"notes": ["Within 1.5 eV of the Fermi level the density of states, per eV and atom and averaged over about 0.1 eV, is highest (0.80) at +1.35 eV. Within 1.5 eV of the Fermi level it is lowest (0.40) at −0.15 eV."]}, "run_times": {"this_property": ["Our DFT code, r²SCAN single point with density of states (11 atoms, 192 k-points, 980-point k-mesh for the density of states): 22 s on 16 vCPUs (AMD EPYC)."]}}